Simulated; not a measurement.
{"material": "Bi on InAlP₂(110)", "family": "semiconductors under one contact", "design": {"semiconductor": "InAlP2", "face": "(110)", "contact": "Bi"}, "name": "Bi on InAlP₂(110)", "semiconductor": "InAlP2", "semiconductor_face": "(110)", "contact": "Bi", "contact_structure": "arsenic type", "contact_space_group": "R-3m", "spin": "none, so any magnetic order is left out", "terminating_element": null, "segregated_element": null, "method": "Periodic cells of alternating semiconductor and contact, each with two interfaces and its own orientation of the contact, which takes the strain. The learned potential PET-MAD chose each cell's endings and arrangement. Our DFT code then relaxed all but the semiconductor's middle in r²SCAN (PAW, 480 eV). A barrier joins r²SCAN's Fermi level to the bulk's HSE06 band edges through the electrostatic potential in that middle, with spin–orbit coupling in the valence edge. It and the interface energy are means of the cell's two interfaces. The interface energy is against the bulk semiconductor and the strained contact, whose strain energy is the learned potential's, at the chemical potentials given, which are in the middle of any range that is left free, and against the pure element for any added atoms. That with no reservoir has each cell at the potentials that favour it least, of those that the two crystals allow with the difference between the two mixed elements held as given. A relaxation has settled once its forces are under 0.12 eV/Å and the next step promises under 0.03 eV, or once they are under 0.35 eV/Å and two steps have gained under 0.03 eV.", "check_against_measurements": {"summary": "The calculated electron barriers were compared with 84 published values, for cleanly laid metals and a few silicides on 16 semiconductors, and their difference between two semiconductors under one contact was 0.42 eV off (root mean square), or 0.38 eV without two partly finished cases. Diamond, SiC, GaN and ZnO were then set aside, as their barriers had been 0.6 to 1.2 eV off in separate checks of changing the contact, and on the other eleven it was 0.30 eV off, against 0.58 eV for predicting none, with barriers that were 0.16 eV too low on average, and nearly 0.4 eV on ZnS, ZnTe and CdTe. The difference between two contacts on one III–V crystal was worse than predicting none, and so was that between two nitrides or other such compounds on Si or Ge. On Ge, counting a later comparison, six of the seven contacts that were calculated under 0.35 eV measure 0.49 to 0.60. The ordered alloys, InAs, GaSb, AlSb, AlP, BP, BAs, BeTe, CdSe, the polar faces of CdS, compound contacts on any of these but Si and Ge, hole barriers, interface energies and the effect of changing the face are unchecked.", "properties": {"electron barrier": {"bar": "missed, with an error in a change of 0.42 eV, against a bar of 0.40 and 1.50 for predicting no change, once two partly finished cases are counted", "least_change_taken_as_resolved": "0.45 eV"}}, "failed": {"a barrier's change between two contacts on one III–V crystal": "an error in a change of 0.22 eV, against a bar of 0.40 and 0.17 for predicting no change", "a barrier's change between two nitrides or other such compounds on Si or Ge": "an error in a change of 0.36 eV, against a bar of 0.40 and 0.26 for predicting no change"}}, "notes": ["every interface is clean and at 0 K; the search lets the outer 3 to 4 Å of each crystal mix, which for a reactive metal can take up most or all of the contact, as that may be only 11 Å thick", "the search is short and can miss the lowest arrangement, and the barriers have no image lowering or band bending", "the k-mesh is shifted to leave out the zone's centre, so states at a band's very edge aren't sampled; a negative barrier means that the Fermi level lies in the band, and its size is rough", "VASP supplied the band edges' small steps from the k-mesh to the true extrema, and the spin–orbit shift", "the two mixed elements' chemical potentials differ as the energies of formation of InP and AlP do, or as nearly as the contact allows", "InAlP₂ is an ordered crystal, which stands for the alloy with equal parts"], "electron_barrier_eV": 1.21, "hole_barrier_eV": 1.03, "hse06_band_gap_eV": 2.23, "interface_energy_J_per_m2": 0.62, "interface_energy_with_no_reservoir_J_per_m2": 0.62, "values_are": "means over the cells", "cells_without_a_result": 0, "barrier_standard_error_eV": 0.08, "barrier_standard_error_is": "from the 0.14 eV by which such a contact's cells usually scatter", "chemical_potentials_against_the_elements_eV": {"In": -0.36, "Al": -1.1, "P": -0.36, "Bi": 0.0}, "cells": [{"contact_face": "(0001)", "contact_strains_percent": [2.2, 0.5], "area_angstrom2": 91.3, "formula": "Al24Bi35In28P52", "electron_barrier_eV": 1.26, "hole_barrier_eV": 0.98, "interface_energy_J_per_m2": 0.59, "k_mesh": [4, 2, 1], "largest_force_eV_per_angstrom": 0.119, "relaxation_settled": true, "thickest_mixed_layer_angstrom": 0.0, "contact_atoms": 35, "contact_atoms_over_3.6_angstrom_from_the_semiconductors": 20, "structure_from_the_learned_potential": {"lattice_angstrom": [[-8.024, 0.0, 0.0], [-4.012, -11.384, 0.0], [1.188, 3.666, 41.438]], "species": ["Bi", "Bi", "Bi", "Bi", "Bi", "Bi", "Bi", "Bi", "In", "In", "In", "In", "P", "P", "P", "P", "P", "P", "P", "P", "Al", "Al", "Al", "Al", "In", "In", "In", "In", "P", "P", "P", "P", "Al", "P", "Al", "P", "Al", "P", "Al", "P", "In", "In", "In", "In", "P", "P", "P", "P", "Al", "P", "Al", "P", "Al", "P", "Al", "P", "In", "In", "In", "In", "P", "P", "P", "P", "Al", "P", "Al", "P", "Al", "P", "Al", "P", "In", "In", "In", "In", "P", "P", "P", "P", "Al", "P", "Al", "P", "Al", "P", "Al", "P", "P", "P", "P", "P", "In", "In", "In", "In", "Al", "Al", "Al", "P", "Al", "P", "P", "P", "P", "P", "P", "P", "In", "In", "In", "In", "Bi", "Bi", "Bi", "Bi", "Bi", "Bi", "Bi", "Bi", "Bi", "Bi", "Bi", "Bi", "Bi", "Bi", "Bi", "Bi", "Bi", "Bi", "Bi", "Bi", "Bi", "Bi", "Bi", "Bi", "Bi", "Bi", "Bi"], "cartesian_positions_angstrom": [[-2.138, -2.525, -15.201], [-10.782, -8.736, -15.028], [-5.968, -9.455, -14.856], [-6.004, -4.257, -14.808], [-7.983, -6.538, -14.468], [-7.851, -0.525, -14.447], [-4.186, -0.321, -14.392], [-3.343, -5.76, -14.079], [-6.016, -2.987, -12.157], [-2.044, -2.874, -12.185], [-10.044, -8.65, -12.127], [-5.944, -8.602, -12.084], [-4.055, -1.339, -11.934], [-8.001, -1.394, -11.92], [-8.002, -7.138, -11.882], [-3.967, -7.014, -11.82], [-1.995, -4.386, -10.107], [-10.032, -10.124, -10.059], [-5.994, -10.134, -10.052], [-6.014, -4.411, -10.042], [-8.022, -5.683, -10.018], [-4.014, 0.001, -9.995], [-8.007, -0.03, -9.993], [-3.998, -5.657, -9.932], [-10.025, -8.549, -8.049], [-6.019, -8.552, -8.049], [-1.995, -2.862, -8.056], [-6.015, -2.852, -8.038], [-8.024, -6.989, -8.024], [-4.002, -1.306, -8.012], [-8.018, -1.309, -7.999], [-4.007, -7.001, -7.987], [-8.024, -5.692, -6.018], [-10.03, -10.09, -6.018], [-4.012, -5.692, -6.018], [-6.018, -10.09, -6.018], [-4.012, 0.0, -6.018], [-6.018, -4.398, -6.018], [-8.024, 0.0, -6.018], [-2.006, -4.398, -6.018], [-10.03, -8.538, -4.012], [-6.018, -8.538, -4.012], [-6.018, -2.846, -4.012], [-2.006, -2.846, -4.012], [-8.024, -6.986, -4.012], [-4.012, -6.986, -4.012], [-4.012, -1.294, -4.012], [-8.024, -1.294, -4.012], [-8.024, -5.692, -2.006], [-10.03, -10.09, -2.006], [-4.012, -5.692, -2.006], [-6.018, -10.09, -2.006], [-4.012, 0.0, -2.006], [-6.018, -4.398, -2.006], [-8.024, 0.0, -2.006], [-2.006, -4.398, -2.006], [-10.03, -8.538, 0.0], [-6.018, -8.538, 0.0], [-6.018, -2.846, 0.0], [-2.006, -2.846, 0.0], [-8.024, -6.986, 0.0], [-4.012, -6.986, 0.0], [-4.012, -1.294, 0.0], [-8.024, -1.294, 0.0], [-8.024, -5.692, 2.006], [-10.03, -10.09, 2.006], [-4.012, -5.692, 2.006], [-6.018, -10.09, 2.006], [-4.012, 0.0, 2.006], [-6.018, -4.398, 2.006], [-8.024, 0.0, 2.006], [-2.006, -4.398, 2.006], [-10.03, -8.538, 4.012], [-6.018, -8.538, 4.012], [-6.018, -2.846, 4.012], [-2.006, -2.846, 4.012], [-8.024, -6.986, 4.012], [-4.012, -6.986, 4.012], [-4.012, -1.294, 4.012], [-8.024, -1.294, 4.012], [-8.024, -5.692, 6.018], [-10.03, -10.09, 6.018], [-4.012, -5.692, 6.018], [-6.018, -10.09, 6.018], [-4.012, 0.0, 6.018], [-6.018, -4.398, 6.018], [-8.024, 0.0, 6.018], [-2.006, -4.398, 6.018], [-4.028, -1.324, 7.99], [-8.032, -1.326, 8.003], [-8.017, -6.973, 8.02], [-4.008, -6.985, 8.021], [-6.013, -8.525, 8.018], [-10.023, -8.541, 8.054], [-2.026, -2.875, 8.056], [-6.028, -2.876, 8.057], [-3.984, -0.003, 9.953], [-8.0, 0.004, 9.973], [-8.037, -5.672, 10.021], [-5.998, -10.116, 9.975], [-4.082, -5.74, 10.054], [-10.009, -10.102, 10.064], [-2.06, -4.454, 10.064], [-6.022, -4.376, 10.119], [-7.958, -1.354, 11.906], [-8.118, -7.044, 11.922], [-3.883, -1.228, 11.964], [-4.198, -7.154, 11.984], [-1.957, -2.913, 12.077], [-6.242, -8.764, 12.111], [-10.133, -8.612, 12.144], [-5.898, -2.823, 12.181], [-7.263, -10.94, 13.991], [-8.123, -0.496, 14.432], [-7.932, -6.213, 14.471], [-4.074, -6.273, 14.518], [-2.001, -4.102, 14.752], [-5.996, -3.931, 14.865], [-10.091, -9.722, 14.856], [-3.611, -8.047, 17.908], [-7.62, -10.319, 17.889], [-3.628, -3.486, 17.933], [-7.635, -1.218, 17.931], [-7.645, -5.773, 18.008], [-8.988, -8.084, 19.5], [-4.957, -5.759, 19.528], [-8.998, -3.477, 19.524], [-4.971, -1.186, 19.489], [-4.976, -10.31, 19.498], [-2.318, -5.735, 21.965], [-6.312, -3.492, 22.013], [-2.326, -1.214, 22.025], [-10.333, -10.37, 21.988], [-6.327, -8.072, 21.956], [-7.677, -10.31, 23.6], [-3.674, -8.072, 23.494], [-7.694, -5.774, 23.559], [-3.66, -3.504, 23.604], [-7.694, -1.219, 23.6]]}, "structure_relaxed_in_r2scan": {"lattice_angstrom": [[-8.024, 0.0, 0.0], [-4.012, -11.384, 0.0], [1.154, 3.291, 41.311]], "species": ["Bi", "Bi", "Bi", "Bi", "Bi", "Bi", "Bi", "Bi", "In", "In", "In", "In", "P", "P", "P", "P", "P", "P", "P", "P", "Al", "Al", "Al", "Al", "In", "In", "In", "In", "P", "P", "P", "P", "Al", "P", "Al", "P", "Al", "P", "Al", "P", "In", "In", "In", "In", "P", "P", "P", "P", "Al", "P", "Al", "P", "Al", "P", "Al", "P", "In", "In", "In", "In", "P", "P", "P", "P", "Al", "P", "Al", "P", "Al", "P", "Al", "P", "In", "In", "In", "In", "P", "P", "P", "P", "Al", "P", "Al", "P", "Al", "P", "Al", "P", "P", "P", "P", "P", "In", "In", "In", "In", "Al", "Al", "Al", "P", "Al", "P", "P", "P", "P", "P", "P", "P", "In", "In", "In", "In", "Bi", "Bi", "Bi", "Bi", "Bi", "Bi", "Bi", "Bi", "Bi", "Bi", "Bi", "Bi", "Bi", "Bi", "Bi", "Bi", "Bi", "Bi", "Bi", "Bi", "Bi", "Bi", "Bi", "Bi", "Bi", "Bi", "Bi"], "cartesian_positions_angstrom": [[-2.158, -2.069, -15.591], [-10.977, -9.272, -14.93], [-6.112, -9.057, -14.938], [-5.854, -4.103, -14.792], [-7.856, -6.41, -14.533], [-7.511, -0.865, -14.531], [-4.102, -0.076, -14.319], [-3.164, -5.382, -13.91], [-6.021, -2.998, -12.071], [-2.153, -3.046, -12.232], [-10.113, -8.622, -12.156], [-5.981, -8.468, -12.063], [-4.034, -1.346, -11.958], [-8.097, -1.503, -12.005], [-8.083, -7.058, -11.947], [-3.964, -6.917, -11.867], [-1.996, -4.361, -10.015], [-10.041, -10.132, -10.101], [-5.991, -10.101, -10.098], [-6.002, -4.441, -10.003], [-8.047, -5.674, -10.004], [-4.001, 0.002, -10.022], [-8.027, -0.058, -10.078], [-3.968, -5.669, -9.898], [-10.032, -8.577, -8.064], [-6.018, -8.56, -8.057], [-1.999, -2.826, -8.014], [-6.024, -2.84, -8.033], [-8.032, -7.01, -8.028], [-4.013, -1.288, -8.019], [-8.021, -1.284, -8.029], [-4.005, -7.026, -7.97], [-8.024, -5.692, -6.018], [-10.03, -10.09, -6.018], [-4.012, -5.692, -6.018], [-6.018, -10.09, -6.018], [-4.012, 0.0, -6.018], [-6.018, -4.398, -6.018], [-8.024, 0.0, -6.018], [-2.006, -4.398, -6.018], [-10.03, -8.538, -4.012], [-6.018, -8.538, -4.012], [-6.018, -2.846, -4.012], [-2.006, -2.846, -4.012], [-8.024, -6.986, -4.012], [-4.012, -6.986, -4.012], [-4.012, -1.294, -4.012], [-8.024, -1.294, -4.012], [-8.024, -5.692, -2.006], [-10.03, -10.09, -2.006], [-4.012, -5.692, -2.006], [-6.018, -10.09, -2.006], [-4.012, 0.0, -2.006], [-6.018, -4.398, -2.006], [-8.024, 0.0, -2.006], [-2.006, -4.398, -2.006], [-10.03, -8.538, 0.0], [-6.018, -8.538, 0.0], [-6.018, -2.846, 0.0], [-2.006, -2.846, 0.0], [-8.024, -6.986, 0.0], [-4.012, -6.986, 0.0], [-4.012, -1.294, 0.0], [-8.024, -1.294, 0.0], [-8.024, -5.692, 2.006], [-10.03, -10.09, 2.006], [-4.012, -5.692, 2.006], [-6.018, -10.09, 2.006], [-4.012, 0.0, 2.006], [-6.018, -4.398, 2.006], [-8.024, 0.0, 2.006], [-2.006, -4.398, 2.006], [-10.03, -8.538, 4.012], [-6.018, -8.538, 4.012], [-6.018, -2.846, 4.012], [-2.006, -2.846, 4.012], [-8.024, -6.986, 4.012], [-4.012, -6.986, 4.012], [-4.012, -1.294, 4.012], [-8.024, -1.294, 4.012], [-8.024, -5.692, 6.018], [-10.03, -10.09, 6.018], [-4.012, -5.692, 6.018], [-6.018, -10.09, 6.018], [-4.012, 0.0, 6.018], [-6.018, -4.398, 6.018], [-8.024, 0.0, 6.018], [-2.006, -4.398, 6.018], [-4.023, -1.326, 7.99], [-8.028, -1.329, 8.005], [-8.02, -6.979, 8.018], [-4.005, -6.99, 8.021], [-6.014, -8.519, 8.01], [-10.022, -8.549, 8.062], [-2.02, -2.874, 8.054], [-6.023, -2.872, 8.05], [-3.979, -0.01, 9.958], [-8.0, 0.0, 9.978], [-8.021, -5.672, 10.015], [-5.996, -10.118, 9.96], [-4.072, -5.733, 10.046], [-10.008, -10.104, 10.079], [-2.044, -4.451, 10.064], [-6.014, -4.364, 10.112], [-7.976, -1.344, 11.934], [-8.09, -7.062, 11.914], [-3.874, -1.246, 11.968], [-4.21, -7.154, 11.975], [-1.952, -2.927, 12.084], [-6.224, -8.793, 12.106], [-10.136, -8.586, 12.147], [-5.916, -2.805, 12.161], [-7.229, -10.95, 13.977], [-8.14, -0.49, 14.468], [-7.904, -6.249, 14.459], [-4.123, -6.214, 14.48], [-1.968, -4.133, 14.751], [-6.033, -3.899, 14.842], [-10.069, -9.704, 14.867], [-3.577, -8.048, 17.682], [-7.622, -10.283, 17.797], [-3.634, -3.398, 17.808], [-7.662, -1.225, 17.836], [-7.657, -5.702, 17.89], [-8.992, -8.036, 19.38], [-4.938, -5.718, 19.344], [-9.04, -3.482, 19.488], [-5.002, -1.131, 19.41], [-4.92, -10.264, 19.361], [-2.296, -5.638, 21.882], [-6.219, -3.504, 21.934], [-2.271, -1.171, 21.94], [-10.344, -10.336, 21.857], [-6.346, -7.995, 21.804], [-7.61, -10.235, 23.473], [-3.722, -8.072, 23.422], [-7.682, -5.756, 23.482], [-3.574, -3.435, 23.568], [-7.603, -1.193, 23.491]]}}, {"contact_face": "(10-11)", "contact_strains_percent": [0.6, -3.9], "area_angstrom2": 114.2, "formula": "Al30Bi43In35P65", "electron_barrier_eV": 1.19, "hole_barrier_eV": 1.04, "interface_energy_J_per_m2": 0.65, "k_mesh": [4, 2, 1], "largest_force_eV_per_angstrom": 0.058, "relaxation_settled": true, "thickest_mixed_layer_angstrom": 0.0, "contact_atoms": 43, "contact_atoms_over_3.6_angstrom_from_the_semiconductors": 26, "structure_from_the_learned_potential": {"lattice_angstrom": [[-8.024, 5.692, 0.0], [-4.012, -11.384, 0.0], [-1.507, 2.906, 41.109]], "species": ["Bi", "Bi", "Bi", "Bi", "Bi", "Bi", "Bi", "Bi", "Bi", "Bi", "Bi", "In", "In", "In", "In", "In", "P", "P", "P", "P", "P", "P", "P", "P", "P", "Al", "P", "Al", "Al", "Al", "Al", "In", "In", "In", "In", "In", "P", "P", "P", "P", "P", "Al", "P", "Al", "P", "Al", "P", "Al", "P", "Al", "P", "In", "In", "In", "In", "In", "P", "P", "P", "P", "P", "Al", "P", "Al", "P", "Al", "P", "Al", "P", "Al", "P", "In", "In", "In", "In", "In", "P", "P", "P", "P", "P", "Al", "P", "Al", "P", "Al", "P", "Al", "P", "Al", "P", "In", "In", "In", "In", "In", "P", "P", "P", "P", "P", "Al", "P", "Al", "P", "Al", "P", "Al", "P", "Al", "P", "P", "P", "P", "P", "P", "In", "In", "In", "In", "In", "Al", "Al", "Al", "Al", "P", "Al", "P", "P", "P", "P", "P", "P", "P", "P", "P", "In", "In", "In", "In", "In", "Bi", "Bi", "Bi", "Bi", "Bi", "Bi", "Bi", "Bi", "Bi", "Bi", "Bi", "Bi", "Bi", "Bi", "Bi", "Bi", "Bi", "Bi", "Bi", "Bi", "Bi", "Bi", "Bi", "Bi", "Bi", "Bi", "Bi", "Bi", "Bi", "Bi", "Bi", "Bi"], "cartesian_positions_angstrom": [[-6.548, 4.772, -15.953], [-9.892, -2.504, -15.713], [-6.748, -8.988, -15.148], [-6.223, -3.861, -14.969], [-5.728, 2.001, -14.916], [-1.876, -3.978, -14.797], [-3.267, -0.631, -14.571], [-7.842, -0.556, -14.446], [-4.049, -6.086, -14.54], [-8.747, -5.123, -13.869], [-0.405, 0.199, -13.794], [-6.101, -8.46, -12.259], [-5.944, -2.899, -12.19], [-5.938, 2.832, -12.129], [-2.0, -3.017, -12.056], [-9.987, -2.945, -12.064], [-3.975, -7.067, -12.014], [-3.935, -1.339, -12.006], [-8.049, -6.897, -11.881], [-7.995, -1.385, -11.912], [-8.025, 4.232, -11.792], [-2.005, 1.338, -10.173], [-5.988, -4.4, -10.095], [-5.994, 1.282, -10.093], [-2.009, -4.479, -10.005], [-3.977, 0.011, -10.059], [-10.057, -4.412, -9.983], [-4.021, -5.74, -10.024], [-7.996, -0.005, -9.997], [-8.022, -5.66, -9.924], [-8.052, 5.692, -9.952], [-6.026, -8.575, -8.075], [-5.983, -2.861, -8.058], [-6.016, 2.83, -8.059], [-2.018, -2.86, -8.038], [-10.033, -2.823, -8.013], [-3.996, -1.277, -8.039], [-7.997, -1.311, -8.008], [-4.033, -7.002, -8.009], [-8.017, -7.006, -7.981], [-8.034, 4.378, -7.984], [-8.024, -5.692, -6.018], [-6.018, 1.294, -6.018], [-8.024, 0.0, -6.018], [-10.03, -4.398, -6.018], [-4.012, -5.692, -6.018], [-2.006, 1.294, -6.018], [-4.012, 0.0, -6.018], [-6.018, -4.398, -6.018], [-12.035, -5.692, -6.018], [-2.006, -4.398, -6.018], [-6.018, 2.846, -4.012], [-10.03, -2.846, -4.012], [-6.018, -8.538, -4.012], [-6.018, -2.846, -4.012], [-2.006, -2.846, -4.012], [-8.024, -6.986, -4.012], [-8.024, -1.294, -4.012], [-4.012, -6.986, -4.012], [-4.012, -1.294, -4.012], [-8.024, 4.398, -4.012], [-8.024, -5.692, -2.006], [-6.018, 1.294, -2.006], [-8.024, 0.0, -2.006], [-10.03, -4.398, -2.006], [-4.012, -5.692, -2.006], [-2.006, 1.294, -2.006], [-4.012, 0.0, -2.006], [-6.018, -4.398, -2.006], [-12.035, -5.692, -2.006], [-2.006, -4.398, -2.006], [-6.018, 2.846, 0.0], [-10.03, -2.846, 0.0], [-6.018, -8.538, 0.0], [-6.018, -2.846, 0.0], [-2.006, -2.846, 0.0], [-8.024, -6.986, 0.0], [-8.024, -1.294, 0.0], [-4.012, -6.986, 0.0], [-4.012, -1.294, 0.0], [-8.024, 4.398, 0.0], [-8.024, -5.692, 2.006], [-6.018, 1.294, 2.006], [-8.024, 0.0, 2.006], [-10.03, -4.398, 2.006], [-4.012, -5.692, 2.006], [-2.006, 1.294, 2.006], [-4.012, 0.0, 2.006], [-6.018, -4.398, 2.006], [-12.035, -5.692, 2.006], [-2.006, -4.398, 2.006], [-6.018, 2.846, 4.012], [-10.03, -2.846, 4.012], [-6.018, -8.538, 4.012], [-6.018, -2.846, 4.012], [-2.006, -2.846, 4.012], [-8.024, -6.986, 4.012], [-8.024, -1.294, 4.012], [-4.012, -6.986, 4.012], [-4.012, -1.294, 4.012], [-8.024, 4.398, 4.012], [-8.024, -5.692, 6.018], [-6.018, 1.294, 6.018], [-8.024, 0.0, 6.018], [-10.03, -4.398, 6.018], [-4.012, -5.692, 6.018], [-2.006, 1.294, 6.018], [-4.012, 0.0, 6.018], [-6.018, -4.398, 6.018], [-12.035, -5.692, 6.018], [-2.006, -4.398, 6.018], [-4.016, -1.326, 8.003], [-8.034, -7.002, 8.008], [-8.035, -1.314, 8.002], [-8.018, 4.399, 8.012], [-4.01, -6.967, 8.034], [-10.037, -2.84, 8.022], [-6.03, 2.839, 8.025], [-6.013, -8.539, 8.049], [-6.036, -2.874, 8.059], [-1.995, -2.86, 8.053], [-4.031, 0.009, 9.972], [-7.965, 5.724, 9.985], [-8.084, -5.735, 10.019], [-8.062, -0.068, 10.021], [-6.07, 1.22, 9.969], [-4.001, -5.65, 10.035], [-9.998, -4.336, 10.057], [-1.986, 1.256, 10.04], [-6.065, -4.453, 10.071], [-1.976, -4.368, 10.115], [-8.14, -7.278, 11.849], [-4.061, -1.376, 11.884], [-4.026, -6.98, 11.98], [-7.912, 4.519, 12.006], [-8.064, -1.281, 12.087], [-6.211, 2.586, 12.095], [-5.998, -8.616, 12.09], [-6.1, -2.93, 12.11], [-1.929, -2.737, 12.114], [-10.118, -2.958, 12.245], [-7.291, 0.511, 14.024], [-11.191, -5.205, 14.045], [-4.164, -0.56, 14.416], [-8.279, -6.672, 14.412], [-3.872, -5.999, 14.506], [-6.358, -4.303, 14.708], [-6.207, -9.597, 14.848], [-2.116, -3.496, 14.922], [-9.215, 0.25, 17.556], [-5.202, -2.598, 17.467], [-5.225, -7.391, 17.523], [-1.238, -0.726, 17.488], [-9.272, -4.502, 17.459], [-5.297, 2.168, 17.404], [-3.946, -0.208, 19.006], [-7.892, 2.546, 19.051], [-7.83, -2.324, 19.008], [-7.942, -6.967, 18.951], [-3.875, -5.043, 19.032], [-3.866, -9.866, 19.038], [-10.67, -1.646, 21.393], [-6.691, -4.471, 21.417], [-6.656, -9.282, 21.4], [-2.711, -2.601, 21.36], [-10.676, -6.357, 21.5], [-6.544, 0.18, 21.47], [-5.287, -2.274, 22.98], [-9.402, 0.698, 22.89], [-9.314, -4.072, 23.019], [-5.255, 2.491, 22.959], [-5.272, -6.972, 22.934], [-1.345, -0.312, 22.948]]}, "structure_relaxed_in_r2scan": {"lattice_angstrom": [[-8.024, 5.692, 0.0], [-4.012, -11.384, 0.0], [-1.455, 2.894, 41.08]], "species": ["Bi", "Bi", "Bi", "Bi", "Bi", "Bi", "Bi", "Bi", "Bi", "Bi", "Bi", "In", "In", "In", "In", "In", "P", "P", "P", "P", "P", "P", "P", "P", "P", "Al", "P", "Al", "Al", "Al", "Al", "In", "In", "In", "In", "In", "P", "P", "P", "P", "P", "Al", "P", "Al", "P", "Al", "P", "Al", "P", "Al", "P", "In", "In", "In", "In", "In", "P", "P", "P", "P", "P", "Al", "P", "Al", "P", "Al", "P", "Al", "P", "Al", "P", "In", "In", "In", "In", "In", "P", "P", "P", "P", "P", "Al", "P", "Al", "P", "Al", "P", "Al", "P", "Al", "P", "In", "In", "In", "In", "In", "P", "P", "P", "P", "P", "Al", "P", "Al", "P", "Al", "P", "Al", "P", "Al", "P", "P", "P", "P", "P", "P", "In", "In", "In", "In", "In", "Al", "Al", "Al", "Al", "P", "Al", "P", "P", "P", "P", "P", "P", "P", "P", "P", "In", "In", "In", "In", "In", "Bi", "Bi", "Bi", "Bi", "Bi", "Bi", "Bi", "Bi", "Bi", "Bi", "Bi", "Bi", "Bi", "Bi", "Bi", "Bi", "Bi", "Bi", "Bi", "Bi", "Bi", "Bi", "Bi", "Bi", "Bi", "Bi", "Bi", "Bi", "Bi", "Bi", "Bi", "Bi"], "cartesian_positions_angstrom": [[-6.472, 4.869, -15.919], [-9.865, -2.47, -15.766], [-6.814, -9.073, -15.107], [-6.196, -3.752, -14.973], [-5.806, 2.074, -14.937], [-1.938, -4.014, -14.798], [-3.228, -0.713, -14.58], [-7.83, -0.584, -14.465], [-4.124, -6.106, -14.56], [-8.736, -5.011, -13.886], [-0.381, 0.174, -13.788], [-6.102, -8.496, -12.234], [-5.936, -2.894, -12.173], [-5.928, 2.839, -12.13], [-2.019, -3.021, -12.054], [-10.009, -2.945, -12.006], [-3.988, -7.077, -12.03], [-3.934, -1.316, -12.015], [-8.037, -6.895, -11.928], [-8.006, -1.403, -11.928], [-8.033, 4.222, -11.795], [-2.0, 1.332, -10.147], [-5.985, -4.407, -10.097], [-5.997, 1.282, -10.099], [-2.013, -4.482, -10.006], [-3.977, 0.014, -10.047], [-10.049, -4.432, -9.966], [-4.019, -5.753, -10.025], [-8.0, -0.01, -10.006], [-8.012, -5.687, -9.945], [-8.054, 5.68, -9.945], [-6.023, -8.57, -8.066], [-5.984, -2.866, -8.061], [-6.015, 2.823, -8.062], [-2.021, -2.864, -8.04], [-10.03, -2.823, -8.008], [-4.0, -1.285, -8.039], [-7.996, -1.313, -8.014], [-4.032, -7.006, -8.008], [-8.019, -7.011, -7.983], [-8.034, 4.365, -7.98], [-8.024, -5.692, -6.018], [-6.018, 1.294, -6.018], [-8.024, 0.0, -6.018], [-10.03, -4.398, -6.018], [-4.012, -5.692, -6.018], [-2.006, 1.294, -6.018], [-4.012, 0.0, -6.018], [-6.018, -4.398, -6.018], [-12.035, -5.692, -6.018], [-2.006, -4.398, -6.018], [-6.018, 2.846, -4.012], [-10.03, -2.846, -4.012], [-6.018, -8.538, -4.012], [-6.018, -2.846, -4.012], [-2.006, -2.846, -4.012], [-8.024, -6.986, -4.012], [-8.024, -1.294, -4.012], [-4.012, -6.986, -4.012], [-4.012, -1.294, -4.012], [-8.024, 4.398, -4.012], [-8.024, -5.692, -2.006], [-6.018, 1.294, -2.006], [-8.024, 0.0, -2.006], [-10.03, -4.398, -2.006], [-4.012, -5.692, -2.006], [-2.006, 1.294, -2.006], [-4.012, 0.0, -2.006], [-6.018, -4.398, -2.006], [-12.035, -5.692, -2.006], [-2.006, -4.398, -2.006], [-6.018, 2.846, 0.0], [-10.03, -2.846, 0.0], [-6.018, -8.538, 0.0], [-6.018, -2.846, 0.0], [-2.006, -2.846, 0.0], [-8.024, -6.986, 0.0], [-8.024, -1.294, 0.0], [-4.012, -6.986, 0.0], [-4.012, -1.294, 0.0], [-8.024, 4.398, 0.0], [-8.024, -5.692, 2.006], [-6.018, 1.294, 2.006], [-8.024, 0.0, 2.006], [-10.03, -4.398, 2.006], [-4.012, -5.692, 2.006], [-2.006, 1.294, 2.006], [-4.012, 0.0, 2.006], [-6.018, -4.398, 2.006], [-12.035, -5.692, 2.006], [-2.006, -4.398, 2.006], [-6.018, 2.846, 4.012], [-10.03, -2.846, 4.012], [-6.018, -8.538, 4.012], [-6.018, -2.846, 4.012], [-2.006, -2.846, 4.012], [-8.024, -6.986, 4.012], [-8.024, -1.294, 4.012], [-4.012, -6.986, 4.012], [-4.012, -1.294, 4.012], [-8.024, 4.398, 4.012], [-8.024, -5.692, 6.018], [-6.018, 1.294, 6.018], [-8.024, 0.0, 6.018], [-10.03, -4.398, 6.018], [-4.012, -5.692, 6.018], [-2.006, 1.294, 6.018], [-4.012, 0.0, 6.018], [-6.018, -4.398, 6.018], [-12.035, -5.692, 6.018], [-2.006, -4.398, 6.018], [-4.018, -1.328, 8.009], [-8.031, -7.007, 8.012], [-8.034, -1.316, 8.004], [-8.022, 4.394, 8.012], [-4.013, -6.97, 8.037], [-10.038, -2.84, 8.02], [-6.03, 2.84, 8.021], [-6.012, -8.545, 8.056], [-6.036, -2.879, 8.061], [-1.999, -2.863, 8.053], [-4.024, 0.004, 9.981], [-7.965, 5.718, 9.986], [-8.08, -5.745, 10.028], [-8.061, -0.065, 10.02], [-6.064, 1.223, 9.969], [-4.004, -5.664, 10.044], [-9.997, -4.342, 10.055], [-1.986, 1.258, 10.059], [-6.062, -4.454, 10.08], [-1.982, -4.368, 10.116], [-8.154, -7.275, 11.888], [-4.071, -1.358, 11.923], [-4.038, -7.018, 11.986], [-7.914, 4.504, 12.008], [-8.07, -1.287, 12.083], [-6.211, 2.568, 12.101], [-6.02, -8.649, 12.14], [-6.092, -2.918, 12.102], [-1.949, -2.741, 12.112], [-10.115, -2.982, 12.242], [-7.288, 0.486, 14.016], [-11.158, -5.234, 14.025], [-4.154, -0.561, 14.458], [-8.281, -6.541, 14.408], [-3.937, -6.053, 14.5], [-6.342, -4.214, 14.721], [-6.297, -9.65, 14.903], [-2.1, -3.636, 14.888], [-9.188, 0.251, 17.503], [-5.156, -2.564, 17.467], [-5.233, -7.35, 17.492], [-1.223, -0.664, 17.411], [-9.246, -4.441, 17.395], [-5.296, 2.208, 17.311], [-3.942, -0.154, 18.994], [-7.889, 2.537, 19.023], [-7.779, -2.336, 19.026], [-7.968, -6.947, 18.921], [-3.843, -5.083, 19.034], [-3.845, -9.862, 19.016], [-10.708, -1.636, 21.377], [-6.655, -4.458, 21.363], [-6.654, -9.249, 21.396], [-2.7, -2.546, 21.361], [-10.668, -6.333, 21.476], [-6.505, 0.194, 21.439], [-5.279, -2.271, 22.988], [-9.387, 0.686, 22.872], [-9.255, -4.083, 22.999], [-5.261, 2.505, 22.968], [-5.304, -6.954, 22.944], [-1.347, -0.328, 22.982]]}}, {"contact_face": "(01-12)", "contact_strains_percent": [7.0, -3.8], "area_angstrom2": 91.3, "formula": "Al24Bi40In28P52", "electron_barrier_eV": 1.17, "hole_barrier_eV": 1.06, "interface_energy_J_per_m2": 0.62, "k_mesh": [4, 2, 1], "largest_force_eV_per_angstrom": 0.085, "relaxation_settled": true, "thickest_mixed_layer_angstrom": 0.0, "contact_atoms": 40, "contact_atoms_over_3.6_angstrom_from_the_semiconductors": 24, "structure_from_the_learned_potential": {"lattice_angstrom": [[4.012, 5.692, 0.0], [-12.035, 5.692, 0.0], [-3.095, 1.388, 42.698]], "species": ["Bi", "Bi", "Bi", "Bi", "Bi", "Bi", "Bi", "Bi", "P", "P", "P", "P", "In", "In", "In", "In", "P", "P", "P", "P", "Al", "Al", "Al", "Al", "In", "In", "In", "In", "P", "P", "P", "P", "Al", "P", "Al", "P", "Al", "P", "Al", "P", "In", "In", "In", "In", "P", "P", "P", "P", "Al", "P", "Al", "P", "Al", "P", "Al", "P", "In", "In", "In", "In", "P", "P", "P", "P", "Al", "P", "Al", "P", "Al", "P", "Al", "P", "In", "In", "In", "In", "P", "P", "P", "P", "Al", "P", "Al", "P", "Al", "P", "Al", "P", "P", "P", "P", "P", "In", "In", "In", "In", "Al", "Al", "Al", "Al", "P", "P", "P", "P", "In", "In", "In", "In", "P", "P", "P", "P", "Bi", "Bi", "Bi", "Bi", "Bi", "Bi", "Bi", "Bi", "Bi", "Bi", "Bi", "Bi", "Bi", "Bi", "Bi", "Bi", "Bi", "Bi", "Bi", "Bi", "Bi", "Bi", "Bi", "Bi", "Bi", "Bi", "Bi", "Bi", "Bi", "Bi", "Bi", "Bi"], "cartesian_positions_angstrom": [[-1.851, 2.443, -14.894], [-8.656, 9.957, -15.02], [-7.803, 5.495, -14.457], [-2.472, 7.215, -14.807], [-5.238, 8.546, -14.989], [-4.055, 4.617, -14.635], [0.551, 5.547, -14.825], [-10.235, 7.332, -14.681], [0.061, 4.543, -12.053], [-7.972, 4.445, -11.938], [-8.085, 10.164, -12.074], [-4.037, 4.233, -11.938], [-2.068, 8.412, -12.065], [1.972, 2.89, -11.96], [-6.063, 8.714, -12.002], [-1.866, 2.919, -11.978], [-5.996, 7.026, -10.096], [-2.027, 6.924, -10.024], [-10.039, 6.966, -10.021], [-1.965, 1.301, -10.034], [0.032, 5.708, -10.033], [-8.001, 5.756, -9.988], [-8.023, 11.355, -10.034], [-4.041, 5.669, -10.043], [-2.015, 8.52, -8.043], [-10.032, 8.537, -8.024], [-6.006, 8.544, -8.033], [-1.992, 2.859, -8.027], [-8.01, 4.409, -8.021], [0.014, 4.414, -8.018], [-4.027, 4.389, -8.026], [-8.019, 10.078, -8.011], [-8.024, 5.692, -6.018], [-6.018, 6.986, -6.018], [-4.012, 5.692, -6.018], [-2.006, 6.986, -6.018], [-12.035, 5.692, -6.018], [-10.03, 6.986, -6.018], [0.0, 5.692, -6.018], [-2.006, 1.294, -6.018], [-6.018, 8.538, -4.012], [-6.018, 2.846, -4.012], [2.006, 2.846, -4.012], [-2.006, 2.846, -4.012], [-8.024, 4.398, -4.012], [-4.012, 4.398, -4.012], [-8.024, 10.09, -4.012], [0.0, 4.398, -4.012], [-8.024, 5.692, -2.006], [-6.018, 6.986, -2.006], [-4.012, 5.692, -2.006], [-2.006, 6.986, -2.006], [-12.035, 5.692, -2.006], [-10.03, 6.986, -2.006], [0.0, 5.692, -2.006], [-2.006, 1.294, -2.006], [-6.018, 8.538, 0.0], [-6.018, 2.846, 0.0], [2.006, 2.846, 0.0], [-2.006, 2.846, 0.0], [-8.024, 4.398, 0.0], [-4.012, 4.398, 0.0], [-8.024, 10.09, 0.0], [0.0, 4.398, 0.0], [-8.024, 5.692, 2.006], [-6.018, 6.986, 2.006], [-4.012, 5.692, 2.006], [-2.006, 6.986, 2.006], [-12.035, 5.692, 2.006], [-10.03, 6.986, 2.006], [0.0, 5.692, 2.006], [-2.006, 1.294, 2.006], [-6.018, 8.538, 4.012], [-6.018, 2.846, 4.012], [2.006, 2.846, 4.012], [-2.006, 2.846, 4.012], [-8.024, 4.398, 4.012], [-4.012, 4.398, 4.012], [-8.024, 10.09, 4.012], [0.0, 4.398, 4.012], [-8.024, 5.692, 6.018], [-6.018, 6.986, 6.018], [-4.012, 5.692, 6.018], [-2.006, 6.986, 6.018], [-12.035, 5.692, 6.018], [-10.03, 6.986, 6.018], [0.0, 5.692, 6.018], [-2.006, 1.294, 6.018], [-4.017, 4.383, 8.012], [0.008, 4.401, 8.012], [-8.045, 10.076, 8.025], [-8.02, 4.412, 8.015], [-6.012, 8.545, 8.031], [-2.019, 8.536, 8.022], [-2.003, 2.847, 8.037], [-10.044, 8.514, 8.047], [-4.025, 5.659, 10.035], [0.01, 5.741, 9.979], [-8.067, 11.35, 10.045], [-8.006, 5.704, 10.029], [-2.027, 6.952, 10.005], [-5.992, 6.987, 10.04], [-10.066, 6.914, 10.031], [-1.998, 1.32, 10.091], [-5.897, 8.607, 11.988], [-2.06, 2.984, 12.015], [-2.057, 8.56, 11.944], [-10.115, 8.402, 12.074], [-4.084, 4.44, 12.064], [-8.07, 9.916, 11.948], [0.029, 4.427, 11.922], [-7.976, 4.528, 12.041], [-10.561, 7.206, 14.834], [0.164, 5.466, 14.441], [-4.696, 4.25, 14.972], [-5.905, 8.139, 14.92], [-2.26, 7.315, 14.647], [-8.121, 10.294, 14.645], [-7.514, 5.543, 14.8], [-1.301, 2.828, 14.989], [-4.272, 4.421, 18.147], [-5.285, 8.62, 18.162], [-10.253, 7.249, 18.16], [0.701, 5.749, 18.067], [-7.777, 5.525, 18.09], [-8.752, 9.862, 18.168], [-1.786, 2.67, 18.136], [-2.711, 7.021, 18.131], [-2.319, 7.197, 21.282], [-7.322, 5.788, 21.408], [-8.305, 10.064, 21.294], [-1.302, 2.933, 21.394], [-5.762, 8.403, 21.37], [-10.776, 6.994, 21.407], [0.241, 5.554, 21.225], [-4.779, 4.12, 21.368], [-4.333, 4.323, 24.524], [-5.263, 8.668, 24.547], [-10.314, 7.193, 24.614], [0.701, 5.828, 24.522], [-7.759, 5.588, 24.555], [3.215, 4.126, 24.578], [-1.754, 2.733, 24.552], [-2.796, 6.914, 24.616]]}, "structure_relaxed_in_r2scan": {"lattice_angstrom": [[4.012, 5.692, 0.0], [-12.035, 5.692, 0.0], [-3.07, 1.395, 42.859]], "species": ["Bi", "Bi", "Bi", "Bi", "Bi", "Bi", "Bi", "Bi", "P", "P", "P", "P", "In", "In", "In", "In", "P", "P", "P", "P", "Al", "Al", "Al", "Al", "In", "In", "In", "In", "P", "P", "P", "P", "Al", "P", "Al", "P", "Al", "P", "Al", "P", "In", "In", "In", "In", "P", "P", "P", "P", "Al", "P", "Al", "P", "Al", "P", "Al", "P", "In", "In", "In", "In", "P", "P", "P", "P", "Al", "P", "Al", "P", "Al", "P", "Al", "P", "In", "In", "In", "In", "P", "P", "P", "P", "Al", "P", "Al", "P", "Al", "P", "Al", "P", "P", "P", "P", "P", "In", "In", "In", "In", "Al", "Al", "Al", "Al", "P", "P", "P", "P", "In", "In", "In", "In", "P", "P", "P", "P", "Bi", "Bi", "Bi", "Bi", "Bi", "Bi", "Bi", "Bi", "Bi", "Bi", "Bi", "Bi", "Bi", "Bi", "Bi", "Bi", "Bi", "Bi", "Bi", "Bi", "Bi", "Bi", "Bi", "Bi", "Bi", "Bi", "Bi", "Bi", "Bi", "Bi", "Bi", "Bi"], "cartesian_positions_angstrom": [[-1.953, 2.396, -14.908], [-8.637, 10.072, -14.996], [-7.8, 5.486, -14.434], [-2.501, 7.256, -14.802], [-5.27, 8.529, -14.968], [-4.107, 4.624, -14.589], [0.494, 5.427, -14.76], [-10.18, 7.372, -14.741], [0.077, 4.514, -12.032], [-7.947, 4.44, -11.917], [-8.097, 10.134, -12.065], [-4.048, 4.206, -11.919], [-2.075, 8.383, -12.053], [1.979, 2.83, -11.984], [-6.047, 8.735, -11.976], [-1.868, 2.899, -12.017], [-5.99, 7.03, -10.088], [-2.024, 6.906, -10.016], [-10.035, 6.948, -10.013], [-1.95, 1.306, -10.039], [0.05, 5.718, -10.029], [-7.989, 5.751, -9.967], [-8.018, 11.343, -10.029], [-4.044, 5.657, -10.034], [-2.008, 8.514, -8.043], [-10.033, 8.533, -8.029], [-6.003, 8.545, -8.032], [-1.986, 2.856, -8.034], [-8.001, 4.4, -8.011], [0.018, 4.413, -8.026], [-4.021, 4.38, -8.022], [-8.019, 10.073, -8.012], [-8.024, 5.692, -6.018], [-6.018, 6.986, -6.018], [-4.012, 5.692, -6.018], [-2.006, 6.986, -6.018], [-12.035, 5.692, -6.018], [-10.03, 6.986, -6.018], [0.0, 5.692, -6.018], [-2.006, 1.294, -6.018], [-6.018, 8.538, -4.012], [-6.018, 2.846, -4.012], [2.006, 2.846, -4.012], [-2.006, 2.846, -4.012], [-8.024, 4.398, -4.012], [-4.012, 4.398, -4.012], [-8.024, 10.09, -4.012], [0.0, 4.398, -4.012], [-8.024, 5.692, -2.006], [-6.018, 6.986, -2.006], [-4.012, 5.692, -2.006], [-2.006, 6.986, -2.006], [-12.035, 5.692, -2.006], [-10.03, 6.986, -2.006], [0.0, 5.692, -2.006], [-2.006, 1.294, -2.006], [-6.018, 8.538, 0.0], [-6.018, 2.846, 0.0], [2.006, 2.846, 0.0], [-2.006, 2.846, 0.0], [-8.024, 4.398, 0.0], [-4.012, 4.398, 0.0], [-8.024, 10.09, 0.0], [0.0, 4.398, 0.0], [-8.024, 5.692, 2.006], [-6.018, 6.986, 2.006], [-4.012, 5.692, 2.006], [-2.006, 6.986, 2.006], [-12.035, 5.692, 2.006], [-10.03, 6.986, 2.006], [0.0, 5.692, 2.006], [-2.006, 1.294, 2.006], [-6.018, 8.538, 4.012], [-6.018, 2.846, 4.012], [2.006, 2.846, 4.012], [-2.006, 2.846, 4.012], [-8.024, 4.398, 4.012], [-4.012, 4.398, 4.012], [-8.024, 10.09, 4.012], [0.0, 4.398, 4.012], [-8.024, 5.692, 6.018], [-6.018, 6.986, 6.018], [-4.012, 5.692, 6.018], [-2.006, 6.986, 6.018], [-12.035, 5.692, 6.018], [-10.03, 6.986, 6.018], [0.0, 5.692, 6.018], [-2.006, 1.294, 6.018], [-4.015, 4.375, 8.001], [0.015, 4.395, 8.002], [-8.04, 10.068, 8.022], [-8.011, 4.411, 8.019], [-6.004, 8.548, 8.031], [-2.016, 8.534, 8.021], [-1.997, 2.85, 8.03], [-10.04, 8.514, 8.039], [-4.017, 5.646, 10.012], [0.025, 5.744, 9.954], [-8.069, 11.349, 10.029], [-7.988, 5.719, 10.015], [-2.024, 6.936, 9.987], [-5.973, 6.995, 10.038], [-10.06, 6.901, 10.003], [-1.991, 1.33, 10.077], [-5.891, 8.61, 11.993], [-2.043, 3.016, 11.981], [-2.053, 8.513, 11.944], [-10.128, 8.365, 12.046], [-4.096, 4.418, 12.024], [-8.085, 9.887, 11.915], [0.058, 4.43, 11.891], [-7.956, 4.513, 12.01], [-10.544, 7.267, 14.782], [0.177, 5.452, 14.41], [-4.663, 4.347, 14.919], [-5.969, 8.119, 14.917], [-2.199, 7.341, 14.684], [-8.13, 10.329, 14.557], [-7.542, 5.442, 14.736], [-1.307, 2.791, 14.933], [-4.28, 4.426, 18.15], [-5.289, 8.598, 18.229], [-10.258, 7.223, 18.243], [0.655, 5.69, 18.092], [-7.771, 5.54, 18.149], [-8.753, 9.873, 18.24], [-1.821, 2.653, 18.115], [-2.705, 7.043, 18.17], [-2.329, 7.179, 21.354], [-7.341, 5.779, 21.462], [-8.325, 10.058, 21.343], [-1.325, 2.909, 21.407], [-5.757, 8.427, 21.428], [-10.763, 7.018, 21.449], [0.255, 5.578, 21.257], [-4.78, 4.138, 21.42], [-4.354, 4.317, 24.551], [-5.258, 8.677, 24.611], [-10.335, 7.141, 24.698], [0.698, 5.818, 24.6], [-7.738, 5.624, 24.65], [3.18, 4.106, 24.721], [-1.735, 2.769, 24.543], [-2.808, 6.936, 24.657]]}}], "run_times": ["structure search with the learned potential PET-MAD, 3 runs (139 to 173 atoms): 781 to 1,137 s each on 16 vCPUs (AMD EPYC).", "r²SCAN relaxation in our DFT code, 3 runs (139 to 173 atoms): 153 to 362 s each on 16 vCPUs (AMD EPYC, Intel Xeon).", "r²SCAN single point in our DFT code (139 atoms): 841 s on 16 vCPUs (Intel Xeon).", "r²SCAN single point in our DFT code, 2 runs (144 to 173 atoms): 120 to 353 s each on 16 vCPUs (AMD EPYC, Intel Xeon)."]}